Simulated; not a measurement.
{"formula": "HfBe13", "space_group": "Fm-3c", "property": "Bader charges", "method": {"name": "r²SCAN, with Bader's analysis of the density", "program": "our DFT code", "known_error": "In our tests on over 100 crystals, our DFT code's and VASP's mean charges of an element differed by 0.01 e in the median, and by about 0.3 e at most, in perchlorates, where our DFT code's match a calculation with all the electrons."}, "notes": ["Sites are numbered by element in the order of the structure's list, and are given only where an element's atoms differ by 0.05 e or more.", "A Bader charge is not an oxidation state: in a salt it's usually smaller, and in an alloy it also counts how the atoms share the space.", "Our own script averages the atoms' charges, and gives any maximum of the density on a bond between two like atoms of a non-metal or metalloid to those atoms.", "Electrons between the atoms, as in an electride, count as an atom's unless the density has a maximum there.", "The values leave out spin–orbit coupling."], "structure": {"cell": {"a": 9.95}, "sites": [["Hf", "8a", 0.25, 0.25, 0.25], ["Be", "8b", 0, 0, 0], ["Be", "96i", 0, 0.1158, 0.1776]], "relaxed_in": "r²SCAN", "starting_structure": "a calculated one from the Materials Project"}, "values": {"mean_charges_e": {"Hf": 1.56, "Be": -0.12}, "charges_of_unlike_sites_e": {"Be1": -7.54, "Be2": 0.5}, "mean_basin_volumes_Å3": {"Hf": 14.6, "Be": 8.4}}, "ground_state": {"method": "r²SCAN", "program": "our DFT code", "energy_above_hull_meV_per_atom": 0, "magnetic_order": "none"}, "run_times": {"this_property": ["Our DFT code, r²SCAN single point with Bader charges (28 atoms, 7×7×7 k-mesh): 12 min on 4 vCPUs (AMD EPYC)."]}}